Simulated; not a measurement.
{"formula": "Pt5Se4", "space_group": "P2_1/c", "property": "vacancy", "of": {"defect": "Se vacancy", "site": ["Se", "4e", 0.4861, 0.5399, 0.3559], "charge": 0}, "method": {"name": "r²SCAN supercell, relaxed in a fixed cell", "program": "dft", "known_error": "In 25 pure metals the vacancy's energy was 0.3 eV from the measured one on average and up to 1.1 eV off; no alloy or metallic compound was checked, and of magnetic compounds only two oxides, whose O vacancies were 0.3 and 0.9 eV too high."}, "notes": ["It is in a supercell of 72 atoms that repeats every 11.4 Å.", "In the compound the chemical potential of Se is at most its element's, and wherever it is lower, the vacancy costs less by as much.", "An element's sites are numbered in the order in which the structure lists them.", "The values leave out spin–orbit coupling."], "structure": {"cell": {"a": 6.622, "b": 4.648, "c": 11.21, "beta": 101.6}, "sites": [["Pt", "2a", 0, 0, 0], ["Pt", "4e", 0.2232, 0.1616, 0.673], ["Pt", "4e", 0.3315, 0.6684, 0.0023], ["Se", "4e", 0.0887, 0.135, 0.3622], ["Se", "4e", 0.4861, 0.5399, 0.3559]], "relaxed_in": "r²SCAN", "starting_structure": "a measured one from the Crystallography Open Database"}, "values": {"formation_energy_with_its_atom_put_in_its_element_eV": 2.49, "the_same_with_no_atom_moved_eV": 2.77, "element_as": "trigonal Se (space group P3_121)", "change_of_net_moment_muB": 0.0}, "ground_state": {"method": "r²SCAN", "program": "dft", "energy_above_hull_meV_per_atom": 0, "magnetic_order": "none"}, "notes_on_the_results": {"notes": ["Of the sites that DFT relaxed, the cheapest is Se2.", "Relaxing moves the nearest atoms: 4 Pt by 0.05 Å outwards on average.", "A learned potential (PET-OMat) gave DFT its first guesses. It also pushed the atoms around this vacancy to look for other minima, and the lowest that it reached in that way led DFT to a higher form. Also relaxed: Se2 from a pushed guess, 0.43 eV higher (its largest move is Pt's 1.75 Å and its shortest new contact is Pt–Pt at 2.69 Å); Se1, 0.94 eV higher (its largest move is Se's 0.13 Å). That comparison is only on the relaxation's coarser k-points."]}, "run_times": {"this_property": ["The learned potential PET-OMat, relaxations of a supercell with a vacancy (71 atoms, 2 defect positions): 27 s on 16 vCPUs (Intel Xeon).", "r²SCAN relaxation in a fixed cell, 4 runs (16 k-points): from 2.6 min (72 atoms, 4 steps) to 3.7 min (71 atoms, 6 steps) on 16 vCPUs (AMD EPYC), summing to 12 min.", "r²SCAN single point, 11 runs: from 16 s (18 atoms, 64 k-points) to 10 min (71 atoms, 5×5×5 k-mesh) on 16 vCPUs (AMD EPYC), summing to 36 min.", "Together these used 13 vCPU-hours.", "Its runs, timed or not, include those on the perfect crystal, but not any shared ones behind its element's energy."]}}